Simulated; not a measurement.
{"formula": "AlZr4N3", "space_group": "P6_3/mmc", "property": "electric field gradients and quadrupole couplings", "method": {"name": "r²SCAN", "program": "dft", "known_error": "In our tests on 74 crystals, 83 quadrupole couplings of various elements lay typically 10% from the measured ones, and within 25% four times in five, though small ones can be far off."}, "notes": ["The gradients are for atoms at rest. Vzz is the tensor's principal value of largest size. A coupling is the size of eQVzz/h, for the isotope's tabulated quadrupole moment Q (Stone, IAEA, INDC(NDS)-0833, 2021). A site's number counts its element's sites in the structure's order."], "caution": "Some of these results are doubtful; see the notes after them.", "values": {"sites": {"Al": {"Vzz_1e21_V_per_m2": -4.93, "asymmetry": 0.0, "Vzz_axis": "along c", "isotope": "27Al", "quadrupole_coupling_size_MHz": 17.5, "highest_NQR_line_MHz": 5.24}, "Zr1": {"Vzz_1e21_V_per_m2": 2.89, "asymmetry": 0.0, "isotope": "91Zr", "quadrupole_coupling_size_MHz": 12.3, "highest_NQR_line_MHz": 3.69}, "Zr2": {"Vzz_1e21_V_per_m2": -0.36, "asymmetry": 0.0, "isotope": "91Zr", "quadrupole_coupling_size_MHz": 1.52, "highest_NQR_line_MHz": 0.457}, "N1": {"Vzz_1e21_V_per_m2": -0.44, "asymmetry": 0.0, "isotope": "14N", "quadrupole_coupling_size_MHz": 0.218, "highest_NQR_line_MHz": 0.163}, "N2": {"Vzz_1e21_V_per_m2": 0.01}}}, "structure": {"cell": {"a": 3.238, "c": 25.047}, "sites": [["Al", "2c", "1/3", "2/3", 0.25], ["Zr", "4e", 0, 0, 0.1572], ["Zr", "4f", "1/3", "2/3", 0.0547], ["N", "2a", 0, 0, 0], ["N", "4f", "1/3", "2/3", 0.6053]], "relaxed_in": "r²SCAN", "starting_structure": "a calculated one from the Open Quantum Materials Database"}, "ground_state": {"method": "r²SCAN", "program": "dft", "energy_above_hull_meV_per_atom": 22, "magnetic_order": "none"}, "notes_on_the_results": {"notes": ["By Löwdin's projections, Al's p orbital along the axis of Vzz holds 1.03 electrons, and the two across it 0.65 each on average. These counts move charge from anions to cations, so they compare only between sites with like neighbours, and to about 0.03 electron. In our tests such counts followed large changes of a gradient, but not always those of about 10%.", "At Zr1, Zr2, N1 and N2, a coarser mesh of k-points may change the gradient by up to a quarter, or by 0.04 × 10²¹ V/m² where it is small.", "At N2 the asymmetry comes out as 0.00, and 14N's coupling and highest NQR line as 0.005 and 0.0037 MHz. Only Vzz is given as a value, and it shows only that the gradient is near zero, since in a metal so small a one may be mostly the k-mesh's noise."]}, "run_times": {"this_property": ["r²SCAN single point with electric field gradients (16 atoms, 1,200 k-points): 8 s on 16 vCPUs (AMD EPYC).", "r²SCAN single point with electric field gradients (16 atoms, 450 k-points): 16 s on 4 vCPUs (AMD EPYC).", "r²SCAN single point (16 atoms, 450 k-points): 24 s on 4 vCPUs (AMD EPYC).", "Together these used 4.8 vCPU-minutes."]}}